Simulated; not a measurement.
{"formula": "CoBe4Ga", "space_group": "F-43m", "property": "Bader charges", "method": {"name": "r²SCAN, with Bader's analysis of the density", "program": "our DFT code", "known_error": "In our tests on over 100 crystals, our DFT code's and VASP's mean charges of an element differed by 0.01 e in the median, and by about 0.3 e at most, in perchlorates, where our DFT code's match a calculation with all the electrons."}, "notes": ["A Bader charge is not an oxidation state: in a salt it's usually smaller, and in an alloy it also counts how the atoms share the space.", "Our own script averages the atoms' charges, and gives any maximum of the density on a bond between two like atoms of a non-metal or metalloid to those atoms.", "The remaining notes are on the crystal's structure and ground state.", "In an intermetallic compound, boride, carbide or silicide of a transition metal, the gap in r²SCAN can be too wide as well as too narrow."], "values": {"mean_charges_e": {"Co": -1.37, "Be": 1.42, "Ga": -0.24}, "mean_basin_volumes_Å3": {"Co": 15.5, "Be": 2.4, "Ga": 13.5}, "electrons_outside_the_atoms_per_formula_unit": 4.07}, "structure": {"cell": {"a": 5.946}, "sites": [["Co", "4a", 0, 0, 0], ["Be", "16e", 0.626, 0.626, 0.626], ["Ga", "4c", 0.25, 0.25, 0.25]], "relaxed_in": "r²SCAN", "starting_structure": "a calculated one from the Open Quantum Materials Database"}, "ground_state": {"method": "r²SCAN", "program": "our DFT code", "energy_above_hull_meV_per_atom": 0, "magnetic_order": "none"}, "notes_on_the_results": {"notes": ["The density has maxima away from the nuclei, whose 4.07 electrons per formula unit belong to no atom.", "The basins leave out 27% of the cell, where the density is under 0.001 electrons per bohr³ or belongs to no atom."]}, "run_times": {"this_property": ["Our DFT code, r²SCAN single point with Bader charges (6 atoms, 12×12×12 k-mesh): 43 s on 4 vCPUs (Intel Xeon)."]}}